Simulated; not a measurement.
{"material": "amorphous Si₅₁Al₃₇B₁₂ oxynitride with 20% N", "family": "silicate glasses and oxynitrides", "design": {"base": "Si", "second": "B", "second_percent": 12, "third": "Al", "third_percent": 37, "fourth": null, "fourth_percent": 0, "nitrogen": 20}, "nominal_atomic_percent": {"Al": 14.26, "B": 4.62, "N": 12.29, "O": 49.18, "Si": 19.65}, "method": "The learned potential PET-MAD-S 1.6 cooled 6 melts of about 100 atoms (starting temperature 3900 to 4400 K) at 110 to 120 K/ps, with its pressure corrected to DFT's, to 45% of their starting temperature, and then to 300 K in a few ps. r²SCAN+rVV10 then relaxed each glass's atoms and volume at 0 K. Springs kept the hot anions from pairing. So fast a quench leaves more disorder than a real glass has, and the composition may really crystallise or unmix. VASP then calculated the cells in r²SCAN+rVV10 at one k-point, without spin. A cell counts as relaxed if no force is over 0.15 eV/Å. A learned potential proposes how the ions follow a strain or a field, and directions in which it slides are pinned. That can leave one cell's modulus a fifth too high. The moduli are Voigt's averages, an upper bound. Neighbours are counted within 1.32 times the cation's usual distance to its three nearest anions, and their means are over the cations. The mean bond length averages each kind of bond's median. The formation energy is from the elements' crystals and molecules, whose runs had their own cutoff and k-meshes, with no correction. The electrons' responses are plain r²SCAN's. The spectrum is of independent electrons on a finer mesh, with the empty bands raised by HSE06's shift. Tauc's line is fitted where α is 30,000 to 200,000 per cm, and no gap is given where it ends well below the cells' lowest transitions. The index is at 633 nm, from ε∞ in a finite field, with that spectrum's dispersion.", "check_against_measurements": {"summary": "Against measurements on dense films and bulk glasses of oxides and oxynitrides, this method's mean error, and its root-mean-square error in a change, were: density 1% low and 5% (45 cases); Young's modulus 18% low and 21% (29 cases); index 1% high and 3% (34 cases); dielectric constant κ 3% low and 37% (76 cases); Tauc gap 13% low and 23% (31 cases, and 1 with no value). Over amorphous materials of all sorts, they were 1% high and 2% for 50 bond lengths, and 1% high and 13% for 53 coordination numbers. No formation energy or thermal conductivity was compared.", "properties": {"density": {"bar": "met", "least_change_taken_as_resolved": "12%"}, "Young's modulus": {"bar": "missed, with an error in a change of 21% (23% among films), against a bar of 11% and 64% for predicting no change", "least_change_taken_as_resolved": "26%"}, "refractive index": {"bar": "missed, with an error in a change of 4.1% among films, against a bar of 3.5% and 19% for predicting no change", "least_change_taken_as_resolved": "7%"}, "dielectric constant κ": {"bar": "missed, with an error in a change of 37% (45% among films), against a bar of 15% and 90% for predicting no change", "least_change_taken_as_resolved": "57%"}, "Tauc gap": {"bar": "missed, with an error in a change of 23%, against a bar of 9% and 39% for predicting no change", "least_change_taken_as_resolved": "26%"}, "mean bond length": {"bar": "missed, with an error in a change of 2.7% among films, against a bar of 2% and 22% for predicting no change", "least_change_taken_as_resolved": "4%"}, "mean coordination number": {"bar": "missed, with an error in a change of 13% (15% among films), against a bar of 10% and 69% for predicting no change", "least_change_taken_as_resolved": "17%"}}}, "density_g_per_cm3": {"mean": 2.65, "standard_error": 0.057, "cells": 6}, "youngs_modulus_gpa": {"mean": 116.689, "standard_error": 5.027, "cells": 6}, "refractive_index": {"mean": 1.652, "standard_error": 0.01, "cells": 4}, "static_dielectric_constant": {"mean": 6.25, "standard_error": 0.302, "cells": 4}, "tauc_gap_ev": {"mean": 5.861, "standard_error": 0.031, "cells": 4}, "mean_coordination": {"mean": 3.983, "standard_error": 0.028, "cells": 6}, "mean_bond_length_angstrom": {"mean": 1.694, "standard_error": 0.002, "cells": 6}, "formation_energy_ev_per_atom": {"mean": -2.554, "standard_error": 0.011, "cells": 6}, "reuss_lower_bound_on_youngs_modulus_gpa": 103.269, "neighbours": {"Al": {"N": {"number": 0.779, "median_distance_angstrom": 1.854}, "O": {"number": 3.488, "median_distance_angstrom": 1.802}}, "B": {"N": {"number": 0.821, "median_distance_angstrom": 1.448}, "O": {"number": 2.179, "median_distance_angstrom": 1.378}}, "N": {"Al": {"number": 0.905, "median_distance_angstrom": 1.854}, "B": {"number": 0.311, "median_distance_angstrom": 1.448}, "Si": {"number": 1.865, "median_distance_angstrom": 1.721}}, "O": {"Al": {"number": 1.014, "median_distance_angstrom": 1.802}, "B": {"number": 0.206, "median_distance_angstrom": 1.378}, "Si": {"number": 1.132, "median_distance_angstrom": 1.629}}, "Si": {"N": {"number": 1.169, "median_distance_angstrom": 1.721}, "O": {"number": 2.839, "median_distance_angstrom": 1.629}}}, "spectrum": {"note": "Near and below the gap it includes the defect states that so fast a quench leaves.", "photon_energy_ev": [4.9, 5.4, 5.9, 6.4, 6.9, 7.4, 7.9, 8.4, 8.9], "epsilon_2": [0.007, 0.018, 0.035, 0.079, 0.247, 0.491, 0.775, 1.073, 1.418]}, "notes_on_the_results": {"remarks": ["HSE06's highest filled and lowest empty levels at Γ, which may be a defect's, lie 4.82, 4.90, 4.99, 4.96 eV apart in the cells. It puts the six levels on each side of the gap 1.01 eV further apart, on average, than r²SCAN does.", "Tauc's line is fitted to the cells' mean r²SCAN spectrum of independent electrons, raised by that much, where α is 30,000 to 200,000 cm⁻¹. α first reaches 10,000 cm⁻¹ at 6.20 eV and 100,000 cm⁻¹ at 7.45 eV.", "The cells' own indices are 1.667, 1.630, 1.670, 1.640, and those cells' mean density is 2.678 g/cm³."]}, "run_times": ["melt and quench on the learned potential PET-MAD-S 1.6 (with VASP's single points, to correct its pressure), 6 runs (99 to 101 atoms): 2,678 to 7,205 s each on 4 vCPUs (AMD EPYC, Intel Xeon).", "r²SCAN+rVV10 relaxation in VASP, 6 runs (99 to 101 atoms): 240 to 494 s each on 16 vCPUs (AMD EPYC, Intel Xeon).", "r²SCAN response to a field in VASP, 4 runs (99 to 101 atoms): 692 to 1,786 s each on 16 vCPUs (AMD EPYC, Intel Xeon).", "r²SCAN+rVV10 force constants in VASP, 4 runs (99 to 101 atoms): 485 to 717 s each on 16 vCPUs (AMD EPYC, Intel Xeon).", "r²SCAN+rVV10 elastic constants in VASP, 6 runs (99 to 101 atoms): 694 to 1,126 s each on 16 vCPUs (AMD EPYC, Intel Xeon).", "HSE06 levels in VASP, 4 runs (99 to 101 atoms): 101 to 154 s each on 16 vCPUs (AMD EPYC, Intel Xeon).", "r²SCAN optical spectrum in VASP, 4 runs (99 to 101 atoms): 536 to 888 s each on 16 vCPUs (AMD EPYC)."]}